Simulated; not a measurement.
{"formula": "Rb2Pt(H2O2)(CN)4", "space_group": "C2/c", "property": "electric field gradients and quadrupole couplings", "method": {"name": "r²SCAN", "program": "dft", "known_error": "In our tests on 74 crystals, 83 quadrupole couplings of various elements lay typically 10% from the measured ones, and within 25% four times in five, though small ones can be far off."}, "notes": ["The gradients are for atoms at rest. Vzz is the tensor's principal value of largest size. A coupling is the size of eQVzz/h, for the isotope's tabulated quadrupole moment Q (Stone, IAEA, INDC(NDS)-0833, 2021). A site's number counts its element's sites in the structure's order.", "Spin–orbit coupling is left out, which can move the gradients at and beside Pt. In our tests it moved some heavy elements' by next to nothing, and Bi's in Bi₂Se₃ by over half.", "Our tests had no ²H, and no ¹⁴N in a molecule. Where water or a CH₃, NH₃ or NH₄ group turns, a measured coupling is an average, and can be far smaller.", "The remaining notes are on the crystal's structure and ground state.", "In our tests on compounds of Rh, Ir, Pd, Pt or Au with oxygen or a halogen, the gap in r²SCAN was typically 30 to 50% narrower than HSE06's, which may itself be too wide.", "With spin–orbit coupling a gap in r²SCAN is usually too narrow, so it needn't be nearer the real one than the gap without."], "values": {"sites": {"Rb": {"Vzz_1e21_V_per_m2": 3.16, "asymmetry": 0.25, "isotope": "87Rb", "quadrupole_coupling_size_MHz": 10.2, "highest_NQR_line_MHz": 5.16}, "Pt": {"Vzz_1e21_V_per_m2": null}, "C1": {"Vzz_1e21_V_per_m2": -5.6, "asymmetry": 0.04}, "C2": {"Vzz_1e21_V_per_m2": -5.5, "asymmetry": 0.04}, "O": {"Vzz_1e21_V_per_m2": 28.0, "asymmetry": 0.75, "isotope": "17O", "quadrupole_coupling_size_MHz": 17.3, "highest_NQR_line_MHz": 4.78}, "N1": {"Vzz_1e21_V_per_m2": -6.97, "asymmetry": 0.03, "Vzz_axis": "towards a neighbouring C", "isotope": "14N", "quadrupole_coupling_size_MHz": 3.44, "highest_NQR_line_MHz": 2.61}, "N2": {"Vzz_1e21_V_per_m2": -7.62, "asymmetry": 0.01, "Vzz_axis": "towards a neighbouring C", "isotope": "14N", "quadrupole_coupling_size_MHz": 3.77, "highest_NQR_line_MHz": 2.83}, "H": {"Vzz_1e21_V_per_m2": 3.08, "asymmetry": 0.23, "isotope": "2H", "quadrupole_coupling_size_MHz": 0.213, "highest_NQR_line_MHz": 0.172}}}, "structure": {"cell": {"a": 13.629, "b": 11.602, "c": 6.606, "beta": 106.33}, "sites": [["Rb", "8f", 0.1714, 0.3552, 0.2102], ["Pt", "4a", 0, 0, 0], ["C", "8f", 0.0508, 0.1605, 0.5252], ["C", "8f", 0.1415, 0.0605, 0.0835], ["O", "8f", 0.0553, 0.4403, 0.7865], ["N", "8f", 0.0785, 0.2558, 0.5372], ["N", "8f", 0.2243, 0.0975, 0.1326], ["H", "8f", 0.0725, 0.38, 0.6963]], "relaxed_in": "r²SCAN", "starting_structure": "a calculated one from the Open Quantum Materials Database"}, "ground_state": {"method": "r²SCAN", "program": "dft", "energy_above_hull_meV_per_atom": 309, "magnetic_order": "none"}, "notes_on_the_results": {"notes": ["In 10²¹ V/m², Vzz comes out as +51.9 (asymmetry 0.04) at Pt. That isn't given as a value, since it's what is left of large parts that cancel, on which our codes have disagreed.", "By Löwdin's projections, N1's p orbital along the axis of Vzz holds 1.47 electrons, and the two across it 1.20 each on average; N2's p orbital along the axis of Vzz holds 1.49 electrons, and the two across it 1.18 each on average. These counts move charge from anions to cations, so they compare only between sites with like neighbours, and to about 0.03 electron. In our tests such counts followed large changes of a gradient, but not always those of about 10%."]}, "run_times": {"this_property": ["r²SCAN single point with electric field gradients (30 atoms, 90 k-points): 16 s on 16 vCPUs (AMD EPYC).", "r²SCAN single point (30 atoms, 90 k-points): 19 s on 16 vCPUs (AMD EPYC).", "Together these used 9.3 vCPU-minutes."]}}